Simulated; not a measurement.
{"formula": "C6H15NO8", "space_group": "P2_1", "property": "Raman spectrum", "method": {"name": "harmonic modes at Γ, from force constants by displacements in r²SCAN+rVV10, and Born charges and Raman tensors by perturbation theory in r²SCAN, with Placzek's formula for a powder's areas at 532 nm and 300 K, off resonance", "program": "The DFT code, with our own scripts for the modes, their symmetries and their areas", "known_error": "In our tests on 40 insulators, half of 110 measured Raman lines were met within 1.4%, and nine in ten within 7%; the line of largest area was the one that is measured strongest in 8 of 10 crystals (whose spectra we took from memory), and no efficiency was set against a measured one."}, "notes": ["Strongest means of largest area. Widths aren't calculated, and a narrow line may stand taller.", "Only a few kinds of bond are examined in naming a mode's motion, so it may also stretch others.", "Stability away from Γ wasn't calculated.", "The remaining notes are on the crystal's structure and ground state.", "The gap in r²SCAN+rVV10 is typically 20 to 30% too narrow, by our tests."], "caution": "Some of these results are doubtful; see the notes after them.", "values": {"lines_allowed_by_symmetry": 177, "strongest_line_cm-1": 3087, "strongest_line_percent_of_area": 9, "strongest_line_efficiency_1e-9_per_cm_per_sr": 40, "total_efficiency_1e-9_per_cm_per_sr": 450, "lines": [{"frequency_cm-1": 53, "symmetry": "A", "area_percent_of_strongest": 4, "kinetic_energy_and_motion": "O 53%, C 35%"}, {"frequency_cm-1": 60, "symmetry": "B", "area_percent_of_strongest": 1, "kinetic_energy_and_motion": "O 70%, C 24%"}, {"frequency_cm-1": 72, "symmetry": "A", "area_percent_of_strongest": 16, "kinetic_energy_and_motion": "O 59%, C 25%"}, {"frequency_cm-1": 75, "symmetry": "B", "area_percent_of_strongest": "<1", "kinetic_energy_and_motion": "O 50%, C 38%"}, {"frequency_cm-1": 76, "symmetry": "A", "area_percent_of_strongest": 32, "kinetic_energy_and_motion": "O 60%, C 24%"}, {"frequency_cm-1": 80, "symmetry": "B", "area_percent_of_strongest": 17, "kinetic_energy_and_motion": "O 53%, C 32%"}, {"frequency_cm-1": 88, "symmetry": "A", "area_percent_of_strongest": 4, "kinetic_energy_and_motion": "O 44%, C 42%"}, {"frequency_cm-1": 98, "symmetry": "A", "area_percent_of_strongest": 35, "kinetic_energy_and_motion": "O 82%"}, {"frequency_cm-1": 102, "symmetry": "B", "area_percent_of_strongest": 1, "kinetic_energy_and_motion": "O 63%, C 21%"}, {"frequency_cm-1": 106, "symmetry": "A", "area_percent_of_strongest": 10, "kinetic_energy_and_motion": "O 68%, C 19%"}, {"frequency_cm-1": 109, "symmetry": "B", "area_percent_of_strongest": 5, "kinetic_energy_and_motion": "O 67%, C 20%"}, {"frequency_cm-1": 110, "symmetry": "A", "area_percent_of_strongest": 6, "kinetic_energy_and_motion": "O 61%, C 21%"}, {"frequency_cm-1": 118, "symmetry": "B", "area_percent_of_strongest": 6, "kinetic_energy_and_motion": "O 61%, C 21%"}, {"frequency_cm-1": 124, "symmetry": "B", "area_percent_of_strongest": "<1", "kinetic_energy_and_motion": "O 71%, C 15%"}, {"frequency_cm-1": 127, "symmetry": "A", "area_percent_of_strongest": 4, "kinetic_energy_and_motion": "O 55%, C 28%"}, {"frequency_cm-1": 130, "symmetry": "B", "area_percent_of_strongest": 3, "kinetic_energy_and_motion": "O 46%, C 37%"}, {"frequency_cm-1": 132, "symmetry": "A", "area_percent_of_strongest": 14, "kinetic_energy_and_motion": "O 73%, C 15%"}, {"frequency_cm-1": 134, "symmetry": "B", "area_percent_of_strongest": 3, "kinetic_energy_and_motion": "O 69%"}, {"frequency_cm-1": 138, "symmetry": "A", "area_percent_of_strongest": 2, "kinetic_energy_and_motion": "O 73%, C 21%"}, {"frequency_cm-1": 152, "symmetry": "B", "area_percent_of_strongest": 3, "kinetic_energy_and_motion": "O 74%, C 16%"}, {"frequency_cm-1": 156, "symmetry": "A", "area_percent_of_strongest": 2, "kinetic_energy_and_motion": "O 54%, C 24%"}, {"frequency_cm-1": 169, "symmetry": "B", "area_percent_of_strongest": "<1", "kinetic_energy_and_motion": "O 80%"}, {"frequency_cm-1": 171, "symmetry": "A", "area_percent_of_strongest": 8, "kinetic_energy_and_motion": "O 69%"}, {"frequency_cm-1": 184, "symmetry": "A", "area_percent_of_strongest": 8, "kinetic_energy_and_motion": "O 69%, C 16%; bends C₄H₅O₆ groups"}, {"frequency_cm-1": 186, "symmetry": "A", "area_percent_of_strongest": 2, "kinetic_energy_and_motion": "O 61%, C 19%"}, {"frequency_cm-1": 187, "symmetry": "B", "area_percent_of_strongest": 9, "kinetic_energy_and_motion": "O 64%, C 16%"}, {"frequency_cm-1": 193, "symmetry": "B", "area_percent_of_strongest": "<1", "kinetic_energy_and_motion": "O 57%, N 16%"}, {"frequency_cm-1": 216, "symmetry": "A", "area_percent_of_strongest": 4, "kinetic_energy_and_motion": "O 71%"}, {"frequency_cm-1": 216, "symmetry": "B", "area_percent_of_strongest": 2, "kinetic_energy_and_motion": "O 77%"}, {"frequency_cm-1": 231, "symmetry": "A", "area_percent_of_strongest": 3, "kinetic_energy_and_motion": "O 67%"}, {"frequency_cm-1": 239, "symmetry": "B", "area_percent_of_strongest": "<1", "kinetic_energy_and_motion": "O 73%"}, {"frequency_cm-1": 246, "symmetry": "A", "area_percent_of_strongest": "<1", "kinetic_energy_and_motion": "O 50%, N 21%"}, {"frequency_cm-1": 256, "symmetry": "B", "area_percent_of_strongest": "<1", "kinetic_energy_and_motion": "O 56%, N 20%"}, {"frequency_cm-1": 262, "symmetry": "B", "area_percent_of_strongest": 3, "kinetic_energy_and_motion": "O 72%"}, {"frequency_cm-1": 266, "symmetry": "A", "area_percent_of_strongest": 4, "kinetic_energy_and_motion": "O 34%, N 32%, H 26%"}, {"frequency_cm-1": 278, "symmetry": "A", "area_percent_of_strongest": "<1", "kinetic_energy_and_motion": "O 83%"}, {"frequency_cm-1": 286, "symmetry": "B", "area_percent_of_strongest": "<1", "kinetic_energy_and_motion": "N 37%, O 35%, H 19%"}, {"frequency_cm-1": 288, "symmetry": "A", "area_percent_of_strongest": "<1", "kinetic_energy_and_motion": "O 80%; bends C₄H₅O₆ groups"}, {"frequency_cm-1": 294, "symmetry": "B", "area_percent_of_strongest": "<1", "kinetic_energy_and_motion": "O 71%; bends C₄H₅O₆ groups"}, {"frequency_cm-1": 327, "symmetry": "A", "area_percent_of_strongest": 1, "kinetic_energy_and_motion": "O 78%; bends C₄H₅O₆ groups"}, {"frequency_cm-1": 328, "symmetry": "B", "area_percent_of_strongest": 1, "kinetic_energy_and_motion": "O 83%; bends C₄H₅O₆ groups"}, {"frequency_cm-1": 360, "symmetry": "A", "area_percent_of_strongest": 4, "kinetic_energy_and_motion": "O 44%, H 31%; bends C₂H₈ON groups"}, {"frequency_cm-1": 368, "symmetry": "B", "area_percent_of_strongest": "<1", "kinetic_energy_and_motion": "O 85%; bends C₄H₅O₆ groups"}, {"frequency_cm-1": 369, "symmetry": "B", "area_percent_of_strongest": 2, "kinetic_energy_and_motion": "O 36%, H 34%, N 16%; bends C₂H₈ON groups"}, {"frequency_cm-1": 371, "symmetry": "A", "area_percent_of_strongest": 1, "kinetic_energy_and_motion": "O 80%; bends C₄H₅O₆ groups"}, {"frequency_cm-1": 408, "symmetry": "A", "area_percent_of_strongest": 1, "kinetic_energy_and_motion": "O 74%; bends C₄H₅O₆ groups"}, {"frequency_cm-1": 415, "symmetry": "B", "area_percent_of_strongest": "<1", "kinetic_energy_and_motion": "O 71%; bends C₄H₅O₆ groups"}, {"frequency_cm-1": 466, "symmetry": "B", "area_percent_of_strongest": 2, "kinetic_energy_and_motion": "H 85%; bends C₂H₈ON groups"}, {"frequency_cm-1": 479, "symmetry": "A", "area_percent_of_strongest": 3, "kinetic_energy_and_motion": "H 93%; bends C₂H₈ON groups"}, {"frequency_cm-1": 503, "symmetry": "A", "area_percent_of_strongest": 4, "kinetic_energy_and_motion": "O 59%, C 26%; bends C₄H₅O₆ groups"}, {"frequency_cm-1": 511, "symmetry": "B", "area_percent_of_strongest": 8, "kinetic_energy_and_motion": "O 63%, C 26%; bends C₄H₅O₆ groups"}, {"frequency_cm-1": 525, "symmetry": "B", "area_percent_of_strongest": "<1", "kinetic_energy_and_motion": "H 38%, C 33%, O 22%; bends C₂H₈ON groups"}, {"frequency_cm-1": 525, "symmetry": "A", "area_percent_of_strongest": 1, "kinetic_energy_and_motion": "H 34%, C 33%, O 28%; bends C₂H₈ON groups"}, {"frequency_cm-1": 557, "symmetry": "B", "area_percent_of_strongest": 3, "kinetic_energy_and_motion": "O 69%, C 25%; bends C₄H₅O₆ groups"}, {"frequency_cm-1": 559, "symmetry": "A", "area_percent_of_strongest": 4, "kinetic_energy_and_motion": "O 70%, C 24%; bends C₄H₅O₆ groups"}, {"frequency_cm-1": 598, "symmetry": "A", "area_percent_of_strongest": 3, "kinetic_energy_and_motion": "C 49%, O 44%; bends C₄H₅O₆ groups"}, {"frequency_cm-1": 599, "symmetry": "B", "area_percent_of_strongest": "<1", "kinetic_energy_and_motion": "C 48%, O 48%; bends C₄H₅O₆ groups"}, {"frequency_cm-1": 633, "symmetry": "B", "area_percent_of_strongest": 2, "kinetic_energy_and_motion": "C 64%, O 26%; bends C₄H₅O₆ groups"}, {"frequency_cm-1": 634, "symmetry": "A", "area_percent_of_strongest": 7, "kinetic_energy_and_motion": "C 64%, O 27%; bends C₄H₅O₆ groups"}, {"frequency_cm-1": 665, "symmetry": "B", "area_percent_of_strongest": "<1", "kinetic_energy_and_motion": "H 93%; bends C₄H₅O₆ groups"}, {"frequency_cm-1": 665, "symmetry": "A", "area_percent_of_strongest": "<1", "kinetic_energy_and_motion": "H 90%; bends C₄H₅O₆ groups"}, {"frequency_cm-1": 702, "symmetry": "A", "area_percent_of_strongest": 3, "kinetic_energy_and_motion": "O 49%, C 38%; bends C₄H₅O₆ groups"}, {"frequency_cm-1": 705, "symmetry": "B", "area_percent_of_strongest": 3, "kinetic_energy_and_motion": "O 49%, C 38%; bends C₄H₅O₆ groups"}, {"frequency_cm-1": 749, "symmetry": "A", "area_percent_of_strongest": 1, "kinetic_energy_and_motion": "H 93%; turns H₂O groups"}, {"frequency_cm-1": 750, "symmetry": "B", "area_percent_of_strongest": "<1", "kinetic_energy_and_motion": "H 93%; turns H₂O groups"}, {"frequency_cm-1": 804, "symmetry": "A", "area_percent_of_strongest": 9, "kinetic_energy_and_motion": "O 53%, C 39%; bends C₄H₅O₆ groups"}, {"frequency_cm-1": 805, "symmetry": "B", "area_percent_of_strongest": "<1", "kinetic_energy_and_motion": "O 55%, C 39%; bends C₄H₅O₆ groups"}, {"frequency_cm-1": 817, "symmetry": "B", "area_percent_of_strongest": "<1", "kinetic_energy_and_motion": "H 71%, C 20%"}, {"frequency_cm-1": 821, "symmetry": "A", "area_percent_of_strongest": 3, "kinetic_energy_and_motion": "H 72%, C 17%"}, {"frequency_cm-1": 832, "symmetry": "B", "area_percent_of_strongest": 1, "kinetic_energy_and_motion": "H 50%, C 33%; bends C₂H₈ON groups"}, {"frequency_cm-1": 836, "symmetry": "A", "area_percent_of_strongest": 9, "kinetic_energy_and_motion": "H 46%, C 36%, O 15%"}, {"frequency_cm-1": 852, "symmetry": "B", "area_percent_of_strongest": "<1", "kinetic_energy_and_motion": "C 42%, H 35%, O 22%; bends C₄H₅O₆ groups"}, {"frequency_cm-1": 852, "symmetry": "A", "area_percent_of_strongest": 2, "kinetic_energy_and_motion": "C 43%, H 37%, O 19%; bends C₄H₅O₆ groups"}, {"frequency_cm-1": 876, "symmetry": "A", "area_percent_of_strongest": 2, "kinetic_energy_and_motion": "H 75%; bends C₂H₈ON groups"}, {"frequency_cm-1": 877, "symmetry": "B", "area_percent_of_strongest": 2, "kinetic_energy_and_motion": "H 64%, C 22%; bends C₂H₈ON groups"}, {"frequency_cm-1": 882, "symmetry": "A", "area_percent_of_strongest": 5, "kinetic_energy_and_motion": "H 56%, C 26%; bends C₂H₈ON groups"}, {"frequency_cm-1": 885, "symmetry": "B", "area_percent_of_strongest": "<1", "kinetic_energy_and_motion": "H 71%, C 16%; bends C₂H₈ON groups"}, {"frequency_cm-1": 898, "symmetry": "A", "area_percent_of_strongest": 14, "kinetic_energy_and_motion": "C 54%, H 24%, O 22%"}, {"frequency_cm-1": 898, "symmetry": "B", "area_percent_of_strongest": "<1", "kinetic_energy_and_motion": "C 52%, H 29%, O 19%"}, {"frequency_cm-1": 904, "symmetry": "A", "area_percent_of_strongest": 7, "kinetic_energy_and_motion": "C 42%, H 29%, O 28%"}, {"frequency_cm-1": 910, "symmetry": "B", "area_percent_of_strongest": 1, "kinetic_energy_and_motion": "C 50%, O 29%, H 21%; stretches C–C"}, {"frequency_cm-1": 924, "symmetry": "B", "area_percent_of_strongest": "<1", "kinetic_energy_and_motion": "H 82%"}, {"frequency_cm-1": 927, "symmetry": "A", "area_percent_of_strongest": 2, "kinetic_energy_and_motion": "H 79%; turns H₂O groups"}, {"frequency_cm-1": 957, "symmetry": "A", "area_percent_of_strongest": "<1", "kinetic_energy_and_motion": "H 89%"}, {"frequency_cm-1": 959, "symmetry": "B", "area_percent_of_strongest": 1, "kinetic_energy_and_motion": "H 91%; turns H₂O groups"}, {"frequency_cm-1": 998, "symmetry": "A", "area_percent_of_strongest": 13, "kinetic_energy_and_motion": "C 48%, H 31%, O 21%"}, {"frequency_cm-1": 1000, "symmetry": "B", "area_percent_of_strongest": "<1", "kinetic_energy_and_motion": "C 50%, H 30%, O 20%"}, {"frequency_cm-1": 1006, "symmetry": "A", "area_percent_of_strongest": "<1", "kinetic_energy_and_motion": "H 69%, C 24%; bends C₂H₈ON groups"}, {"frequency_cm-1": 1012, "symmetry": "B", "area_percent_of_strongest": 3, "kinetic_energy_and_motion": "H 47%, C 33%, O 16%"}, {"frequency_cm-1": 1017, "symmetry": "B", "area_percent_of_strongest": "<1", "kinetic_energy_and_motion": "H 60%, C 28%; bends C₂H₈ON groups"}, {"frequency_cm-1": 1025, "symmetry": "A", "area_percent_of_strongest": 4, "kinetic_energy_and_motion": "H 37%, C 37%, O 18%"}, {"frequency_cm-1": 1078, "symmetry": "B", "area_percent_of_strongest": 1, "kinetic_energy_and_motion": "C 57%, H 21%"}, {"frequency_cm-1": 1079, "symmetry": "A", "area_percent_of_strongest": 4, "kinetic_energy_and_motion": "C 57%, H 21%"}, {"frequency_cm-1": 1097, "symmetry": "A", "area_percent_of_strongest": 2, "kinetic_energy_and_motion": "C 54%, O 31%, H 15%; stretches C–O"}, {"frequency_cm-1": 1098, "symmetry": "B", "area_percent_of_strongest": 2, "kinetic_energy_and_motion": "C 56%, O 31%; stretches C–O"}, {"frequency_cm-1": 1137, "symmetry": "A", "area_percent_of_strongest": 2, "kinetic_energy_and_motion": "C 53%, H 24%, O 21%; stretches C–O"}, {"frequency_cm-1": 1139, "symmetry": "B", "area_percent_of_strongest": 3, "kinetic_energy_and_motion": "C 64%, O 25%; stretches C–O"}, {"frequency_cm-1": 1157, "symmetry": "B", "area_percent_of_strongest": 1, "kinetic_energy_and_motion": "H 76%, C 18%; bends C₂H₈ON groups"}, {"frequency_cm-1": 1159, "symmetry": "A", "area_percent_of_strongest": 2, "kinetic_energy_and_motion": "H 60%, C 29%; bends C₂H₈ON groups"}, {"frequency_cm-1": 1178, "symmetry": "A", "area_percent_of_strongest": 1, "kinetic_energy_and_motion": "H 75%, C 16%; bends C₂H₈ON groups"}, {"frequency_cm-1": 1183, "symmetry": "B", "area_percent_of_strongest": "<1", "kinetic_energy_and_motion": "H 72%, C 18%; bends C₂H₈ON groups"}, {"frequency_cm-1": 1238, "symmetry": "B", "area_percent_of_strongest": 2, "kinetic_energy_and_motion": "H 82%; bends C₄H₅O₆ groups"}, {"frequency_cm-1": 1241, "symmetry": "A", "area_percent_of_strongest": 3, "kinetic_energy_and_motion": "H 61%, C 29%; bends C₄H₅O₆ groups"}, {"frequency_cm-1": 1250, "symmetry": "B", "area_percent_of_strongest": 4, "kinetic_energy_and_motion": "H 66%, C 27%; bends C₄H₅O₆ groups"}, {"frequency_cm-1": 1251, "symmetry": "A", "area_percent_of_strongest": 1, "kinetic_energy_and_motion": "H 83%; bends C₄H₅O₆ groups"}, {"frequency_cm-1": 1259, "symmetry": "A", "area_percent_of_strongest": 5, "kinetic_energy_and_motion": "H 80%, C 16%; bends C₄H₅O₆ groups"}, {"frequency_cm-1": 1274, "symmetry": "B", "area_percent_of_strongest": 2, "kinetic_energy_and_motion": "H 80%, C 15%; bends C₄H₅O₆ groups"}, {"frequency_cm-1": 1297, "symmetry": "B", "area_percent_of_strongest": 2, "kinetic_energy_and_motion": "H 38%, C 34%, O 28%"}, {"frequency_cm-1": 1303, "symmetry": "A", "area_percent_of_strongest": 4, "kinetic_energy_and_motion": "H 66%, C 21%; bends C₂H₈ON groups"}, {"frequency_cm-1": 1307, "symmetry": "A", "area_percent_of_strongest": 3, "kinetic_energy_and_motion": "H 43%, C 33%, O 23%"}, {"frequency_cm-1": 1309, "symmetry": "B", "area_percent_of_strongest": 3, "kinetic_energy_and_motion": "H 78%, C 16%; bends C₂H₈ON groups"}, {"frequency_cm-1": 1331, "symmetry": "A", "area_percent_of_strongest": 10, "kinetic_energy_and_motion": "H 78%, C 16%; bends C₄H₅O₆ groups"}, {"frequency_cm-1": 1333, "symmetry": "B", "area_percent_of_strongest": "<1", "kinetic_energy_and_motion": "H 73%, C 19%; bends C₄H₅O₆ groups"}, {"frequency_cm-1": 1344, "symmetry": "B", "area_percent_of_strongest": "<1", "kinetic_energy_and_motion": "H 82%; bends C₂H₈ON groups"}, {"frequency_cm-1": 1345, "symmetry": "A", "area_percent_of_strongest": 5, "kinetic_energy_and_motion": "H 84%; bends C₂H₈ON groups"}, {"frequency_cm-1": 1361, "symmetry": "A", "area_percent_of_strongest": 2, "kinetic_energy_and_motion": "H 78%, C 15%"}, {"frequency_cm-1": 1362, "symmetry": "B", "area_percent_of_strongest": "<1", "kinetic_energy_and_motion": "H 78%, C 16%; bends C₄H₅O₆ groups"}, {"frequency_cm-1": 1389, "symmetry": "B", "area_percent_of_strongest": "<1", "kinetic_energy_and_motion": "H 79%, C 19%; bends C₂H₈ON groups"}, {"frequency_cm-1": 1390, "symmetry": "A", "area_percent_of_strongest": "<1", "kinetic_energy_and_motion": "H 80%, C 18%; bends C₂H₈ON groups"}, {"frequency_cm-1": 1401, "symmetry": "A", "area_percent_of_strongest": 11, "kinetic_energy_and_motion": "C 55%, O 24%, H 21%; stretches C–O"}, {"frequency_cm-1": 1404, "symmetry": "B", "area_percent_of_strongest": 2, "kinetic_energy_and_motion": "C 50%, H 28%, O 22%; stretches C–O"}, {"frequency_cm-1": 1415, "symmetry": "A", "area_percent_of_strongest": 2, "kinetic_energy_and_motion": "H 69%, C 28%; bends C₂H₈ON groups"}, {"frequency_cm-1": 1419, "symmetry": "B", "area_percent_of_strongest": "<1", "kinetic_energy_and_motion": "H 63%, C 31%; bends C₂H₈ON groups"}, {"frequency_cm-1": 1448, "symmetry": "A", "area_percent_of_strongest": 1, "kinetic_energy_and_motion": "H 86%; bends C₂H₈ON groups"}, {"frequency_cm-1": 1450, "symmetry": "B", "area_percent_of_strongest": 1, "kinetic_energy_and_motion": "H 83%"}, {"frequency_cm-1": 1470, "symmetry": "A", "area_percent_of_strongest": 1, "kinetic_energy_and_motion": "H 84%"}, {"frequency_cm-1": 1470, "symmetry": "B", "area_percent_of_strongest": 2, "kinetic_energy_and_motion": "H 86%; bends C₂H₈ON groups"}, {"frequency_cm-1": 1483, "symmetry": "A", "area_percent_of_strongest": 1, "kinetic_energy_and_motion": "H 86%; bends C₂H₈ON groups"}, {"frequency_cm-1": 1484, "symmetry": "B", "area_percent_of_strongest": 3, "kinetic_energy_and_motion": "H 88%; bends C₂H₈ON groups"}, {"frequency_cm-1": 1491, "symmetry": "B", "area_percent_of_strongest": "<1", "kinetic_energy_and_motion": "H 80%; bends C₄H₅O₆ groups"}, {"frequency_cm-1": 1495, "symmetry": "A", "area_percent_of_strongest": "<1", "kinetic_energy_and_motion": "H 83%; bends C₄H₅O₆ groups"}, {"frequency_cm-1": 1501, "symmetry": "B", "area_percent_of_strongest": 5, "kinetic_energy_and_motion": "H 90%; bends C₂H₈ON groups"}, {"frequency_cm-1": 1503, "symmetry": "A", "area_percent_of_strongest": 3, "kinetic_energy_and_motion": "H 92%; bends C₂H₈ON groups"}, {"frequency_cm-1": 1511, "symmetry": "A", "area_percent_of_strongest": "<1", "kinetic_energy_and_motion": "H 68%, C 22%; bends C₄H₅O₆ groups"}, {"frequency_cm-1": 1512, "symmetry": "B", "area_percent_of_strongest": "<1", "kinetic_energy_and_motion": "H 66%, C 23%; bends C₄H₅O₆ groups"}, {"frequency_cm-1": 1551, "symmetry": "A", "area_percent_of_strongest": 9, "kinetic_energy_and_motion": "H 53%, C 29%"}, {"frequency_cm-1": 1564, "symmetry": "B", "area_percent_of_strongest": 2, "kinetic_energy_and_motion": "C 43%, H 35%, O 19%; stretches C–O"}, {"frequency_cm-1": 1572, "symmetry": "A", "area_percent_of_strongest": 7, "kinetic_energy_and_motion": "H 65%, C 18%; bends C₂H₈ON groups"}, {"frequency_cm-1": 1579, "symmetry": "B", "area_percent_of_strongest": 1, "kinetic_energy_and_motion": "H 81%; bends C₂H₈ON groups"}, {"frequency_cm-1": 1645, "symmetry": "A", "area_percent_of_strongest": 11, "kinetic_energy_and_motion": "H 63%, C 24%; bends C₂H₈ON groups"}, {"frequency_cm-1": 1657, "symmetry": "B", "area_percent_of_strongest": "<1", "kinetic_energy_and_motion": "H 57%, C 29%"}, {"frequency_cm-1": 1666, "symmetry": "A", "area_percent_of_strongest": 3, "kinetic_energy_and_motion": "H 70%, C 19%"}, {"frequency_cm-1": 1667, "symmetry": "B", "area_percent_of_strongest": 2, "kinetic_energy_and_motion": "H 85%; bends C₂H₈ON groups"}, {"frequency_cm-1": 1676, "symmetry": "A", "area_percent_of_strongest": "<1", "kinetic_energy_and_motion": "H 95%; bends H₂O groups"}, {"frequency_cm-1": 1678, "symmetry": "B", "area_percent_of_strongest": 2, "kinetic_energy_and_motion": "H 73%, C 17%"}, {"frequency_cm-1": 1682, "symmetry": "B", "area_percent_of_strongest": 1, "kinetic_energy_and_motion": "H 75%"}, {"frequency_cm-1": 1686, "symmetry": "A", "area_percent_of_strongest": 8, "kinetic_energy_and_motion": "H 59%, C 27%"}, {"frequency_cm-1": 1947, "symmetry": "A", "area_percent_of_strongest": 24, "kinetic_energy_and_motion": "H 68%, C 19%; stretches O–H"}, {"frequency_cm-1": 1960, "symmetry": "B", "area_percent_of_strongest": 6, "kinetic_energy_and_motion": "H 70%, C 17%; stretches O–H"}, {"frequency_cm-1": 2981, "symmetry": "A", "area_percent_of_strongest": 35, "kinetic_energy_and_motion": "H 93%; stretches C–H"}, {"frequency_cm-1": 2981, "symmetry": "B", "area_percent_of_strongest": 7, "kinetic_energy_and_motion": "H 93%; stretches C–H"}, {"frequency_cm-1": 3010, "symmetry": "A", "area_percent_of_strongest": 44, "kinetic_energy_and_motion": "H 94%; stretches C–H"}, {"frequency_cm-1": 3011, "symmetry": "B", "area_percent_of_strongest": 1, "kinetic_energy_and_motion": "H 94%; stretches C–H"}, {"frequency_cm-1": 3033, "symmetry": "A", "area_percent_of_strongest": 95, "kinetic_energy_and_motion": "H 93%"}, {"frequency_cm-1": 3040, "symmetry": "B", "area_percent_of_strongest": 4, "kinetic_energy_and_motion": "H 93%; stretches C–H"}, {"frequency_cm-1": 3049, "symmetry": "B", "area_percent_of_strongest": 8, "kinetic_energy_and_motion": "H 93%; stretches O–H"}, {"frequency_cm-1": 3050, "symmetry": "A", "area_percent_of_strongest": 12, "kinetic_energy_and_motion": "H 93%"}, {"frequency_cm-1": 3087, "symmetry": "A", "area_percent_of_strongest": 100, "kinetic_energy_and_motion": "H 94%; stretches C–H symmetrically"}, {"frequency_cm-1": 3088, "symmetry": "B", "area_percent_of_strongest": 6, "kinetic_energy_and_motion": "H 94%; stretches C–H"}, {"frequency_cm-1": 3096, "symmetry": "A", "area_percent_of_strongest": 19, "kinetic_energy_and_motion": "H 91%; stretches C–H antisymmetrically"}, {"frequency_cm-1": 3099, "symmetry": "B", "area_percent_of_strongest": 8, "kinetic_energy_and_motion": "H 92%; stretches C–H"}, {"frequency_cm-1": 3109, "symmetry": "A", "area_percent_of_strongest": 7, "kinetic_energy_and_motion": "H 93%"}, {"frequency_cm-1": 3116, "symmetry": "B", "area_percent_of_strongest": "<1", "kinetic_energy_and_motion": "H 94%; stretches N–H"}, {"frequency_cm-1": 3158, "symmetry": "A", "area_percent_of_strongest": 9, "kinetic_energy_and_motion": "H 91%; stretches C–H antisymmetrically"}, {"frequency_cm-1": 3158, "symmetry": "B", "area_percent_of_strongest": 10, "kinetic_energy_and_motion": "H 90%; stretches C–H antisymmetrically"}, {"frequency_cm-1": 3186, "symmetry": "A", "area_percent_of_strongest": 11, "kinetic_energy_and_motion": "H 94%; stretches N–H"}, {"frequency_cm-1": 3197, "symmetry": "B", "area_percent_of_strongest": 8, "kinetic_energy_and_motion": "H 93%; stretches N–H"}, {"frequency_cm-1": 3211, "symmetry": "A", "area_percent_of_strongest": 31, "kinetic_energy_and_motion": "H 92%; stretches O–H antisymmetrically"}, {"frequency_cm-1": 3219, "symmetry": "B", "area_percent_of_strongest": 10, "kinetic_energy_and_motion": "H 92%; stretches O–H antisymmetrically"}, {"frequency_cm-1": 3232, "symmetry": "A", "area_percent_of_strongest": 36, "kinetic_energy_and_motion": "H 94%; stretches O–H"}, {"frequency_cm-1": 3235, "symmetry": "B", "area_percent_of_strongest": 7, "kinetic_energy_and_motion": "H 95%; stretches O–H"}, {"frequency_cm-1": 3288, "symmetry": "A", "area_percent_of_strongest": 35, "kinetic_energy_and_motion": "H 93%; stretches N–H"}, {"frequency_cm-1": 3295, "symmetry": "B", "area_percent_of_strongest": 20, "kinetic_energy_and_motion": "H 92%; stretches N–H antisymmetrically"}, {"frequency_cm-1": 3324, "symmetry": "B", "area_percent_of_strongest": 6, "kinetic_energy_and_motion": "H 93%; stretches O–H"}, {"frequency_cm-1": 3324, "symmetry": "A", "area_percent_of_strongest": 19, "kinetic_energy_and_motion": "H 94%; stretches O–H"}, {"frequency_cm-1": 3421, "symmetry": "A", "area_percent_of_strongest": 25, "kinetic_energy_and_motion": "H 94%; stretches O–H"}, {"frequency_cm-1": 3425, "symmetry": "B", "area_percent_of_strongest": 5, "kinetic_energy_and_motion": "H 94%; stretches O–H"}], "optical_modes_by_where_symmetry_allows_them": {"Raman and infrared": "89A + 88B"}, "mean_electronic_permittivity": 2.4}, "structure": {"cell": {"a": 7.382, "b": 7.473, "c": 8.617, "beta": 92.51}, "sites": [["C", "2a", 0.1552, 0, 0.3379], ["C", "2a", 0.2048, 0.1892, 0.2868], ["C", "2a", 0.2917, 0.71, 0.4223], ["C", "2a", 0.2959, 0.6433, 0.9377], ["C", "2a", 0.334, 0.9024, 0.3793], ["C", "2a", 0.3259, 0.8352, 0.8891], ["H", "2a", 0.0552, 0.3545, 0.7391], ["H", "2a", 0.0133, 0.6359, 0.9548], ["H", "2a", 0.0755, 0.0111, 0.4417], ["H", "2a", 0.1252, 0.7165, 0.1127], ["H", "2a", 0.1277, 0.4953, 0.0768], ["H", "2a", 0.1889, 0.8223, 0.6884], ["H", "2a", 0.2457, 0.2467, 0.582], ["H", "2a", 0.2243, 0.116, 0.7263], ["H", "2a", 0.2849, 0.5557, 0.837], ["H", "2a", 0.3145, 0.4579, 0.3576], ["H", "2a", 0.3257, 0.9233, 0.9901], ["H", "2a", 0.3964, 0.9658, 0.4838], ["H", "2a", 0.4107, 0.6004, 0.0122], ["H", "2a", 0.4601, 0.8414, 0.8395], ["H", "2a", 0.4488, 0.3438, 0.7339], ["O", "2a", 0.0552, 0.9098, 0.2187], ["O", "2a", 0.1746, 0.2408, 0.1516], ["O", "2a", 0.189, 0.9002, 0.7809], ["O", "2a", 0.2081, 0.6739, 0.539], ["O", "2a", 0.2355, 0.2433, 0.6962], ["O", "2a", 0.2807, 0.283, 0.3958], ["O", "2a", 0.3485, 0.5922, 0.3251], ["O", "2a", 0.442, 0.9179, 0.2506], ["N", "2a", 0.1291, 0.6203, 0.0266]], "relaxed_in": "r²SCAN+rVV10", "starting_structure": "a measured one from the Crystallography Open Database"}, "ground_state": {"method": "r²SCAN+rVV10", "program": "dft", "energy_above_hull_meV_per_atom": 132, "magnetic_order": "none"}, "notes_on_the_results": {"notes": ["The line at 3033 cm⁻¹ is 95% as strong as the strongest, so a small error could make them change places.", "In the vibration at 3087 cm⁻¹, with the largest move of an atom taken as 0.1 Å, the first-order changes of length include 0.00 to +0.09 Å for N–H (1.03 to 1.04 Å long) and −0.01 to +0.11 Å for C–H (1.09 to 1.10 Å long).", "For the three strongest lines, the sites with at least 15% of the kinetic energy are: H13 (39%), H2 (25%) and H9 (21%) in the A line at 3087 cm⁻¹; H3 (48%) and H1 (36%) in the A line at 3033 cm⁻¹; H14 (83%) in the A line at 3010 cm⁻¹. An element's sites are numbered in the structure's order.", "Polar modes are given at their transverse frequencies, with only the Raman area that is scattered within about 15 cm⁻¹ of those. Their longitudinal and oblique waves scatter at other frequencies, up to 3433 cm⁻¹, and are left out of the lines, the total and the shares.", "The remaining notes are on the crystal's structure and ground state.", "Its volume ends 5% smaller than in the measured structure from which it began. The calculation leaves out thermal and zero-point expansion."]}, "run_times": {"this_property": ["r²SCAN+rVV10 finite-difference Γ-point phonons with their ground state (60 atoms, 3×3×3 k-mesh): 31 min on 16 vCPUs (Intel Xeon).", "r²SCAN DFPT permittivity and Born charges with their ground state (60 atoms, 3×3×3 k-mesh, further k-points of its own for the field's response): 32 s on 16 vCPUs (Intel Xeon).", "r²SCAN DFPT Raman tensors and χ⁽²⁾ with their ground state (60 atoms, 18 k-points, further k-points of its own for the field's response): 2.3 min on 16 vCPUs (Intel Xeon).", "Together these used 9.1 vCPU-hours."]}}